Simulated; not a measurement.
{"formula": "LaCe2RhPd2Pb3", "space_group": "Amm2", "property": "electric field gradients and quadrupole couplings", "method": {"name": "r²SCAN", "program": "our DFT code", "known_error": "In our tests on 74 crystals, none a known magnet or with a U, 83 quadrupole couplings lay typically 10% from the measured ones, but small ones can be far off, and in four salts with nearly degenerate d orbitals Fe's Mössbauer splittings were mostly 1.6 to 3 times too large."}, "notes": ["The gradients are for atoms at rest. Vzz is the tensor's principal value of largest size. A coupling is the size of eQVzz/h, for the isotope's tabulated quadrupole moment Q (Stone, IAEA, INDC(NDS)-0833, 2021). A site's number counts its element's sites in the structure's order.", "Spin–orbit coupling is left out, which can move the gradients at and beside Ce and Pb. In our tests it moved some heavy elements' by next to nothing, and Bi's in Bi₂Se₃ by over half.", "The gradient at Pd is what is left of large parts that cancel. In our repeats of gradients over 0.3 × 10²¹ V/m² that passed our other checks, our DFT code's and VASP's sizes differed by over a quarter at 3 of 36 sites of Pd and 12 of 55 of Pt.", "We haven't compared a gradient at Pb1 and Pb2 with measurement, so the known error doesn't cover it.", "The gradients are those of the magnetic state, whose order, uneven filling of the orbitals or slight distortion can give a site a gradient or an asymmetry that the structure's symmetry forbids. Where it makes a site's atoms differ, the largest is given. An NQR line leaves out the hyperfine field of that order, which would split it.", "The remaining notes are on the crystal's structure and ground state.", "r²SCAN leaves the 4f electron of trivalent Ce at the Fermi level, which can make an insulator a metal. A partly filled 4f shell has several states in r²SCAN, and a calculation can end in one that is up to 0.1 eV per atom above the lowest.", "r²SCAN can give a metal moments that are too large, or that the real one lacks, and can choose the wrong order."], "caution": "The crystal's structure or ground state is in some doubt; see the notes after the results.", "values": {"sites": {"La": {"Vzz_1e21_V_per_m2": 4.02, "asymmetry": 0.19, "Vzz_axis": "along b", "isotope": "139La", "quadrupole_coupling_size_MHz": 20.0, "highest_NQR_line_MHz": 4.27}, "Ce": {"Vzz_1e21_V_per_m2": null}, "Rh": {"Vzz_1e21_V_per_m2": 4.11, "asymmetry": 0.3}, "Pd": {"Vzz_1e21_V_per_m2": 16.4, "asymmetry": 0.03, "isotope": "105Pd", "quadrupole_coupling_size_MHz": 262, "highest_NQR_line_MHz": 78.4}, "Pb1": {"Vzz_1e21_V_per_m2": 20.9, "asymmetry": 0.63}, "Pb2": {"Vzz_1e21_V_per_m2": 22.1, "asymmetry": 0.41}}}, "structure": {"cell": {"a": 4.167, "b": 13.44, "c": 7.781}, "sites": [["La", "2a", 0, 0, 0], ["Ce", "4d", 0, 0.2037, 0.3885], ["Rh", "2a", 0, 0, 0.5883], ["Pd", "4e", 0.5, 0.1679, 0.0925], ["Pb", "2b", 0.5, 0, 0.3393], ["Pb", "4e", 0.5, 0.1269, 0.7175]], "relaxed_in": "r²SCAN", "starting_structure": "a calculated one from the Open Quantum Materials Database"}, "ground_state": {"method": "r²SCAN", "program": "our DFT code", "energy_above_hull_meV_per_atom": 0, "magnetic_order": "antiferromagnetic", "kind_of_order_is_decided_in_this_method": false}, "notes_on_the_results": {"notes": ["In 10²¹ V/m², Vzz comes out as +3.31 (asymmetry 0.01) at Ce. That isn't given as a value, since the f shell may be partly filled, and this calculation can't be relied on for which of its orbitals are filled.", "At Rh, Pd, Pb1 and Pb2, a coarser mesh of k-points may change the gradient by up to a quarter, or by 0.04 × 10²¹ V/m² where it is small.", "The remaining notes are on the crystal's structure and ground state.", "The magnetic order is undecided, since the lowest states are too close to rank with confidence."]}, "run_times": {"this_property": ["Our DFT code, r²SCAN single point with electric field gradients, 2 runs (18 atoms, 448 k-points, spin-polarised): 3.1 to 14 min each on 32 vCPUs (AMD EPYC).", "Our DFT code, r²SCAN single point with electric field gradients, 3 runs (18 atoms, spin-polarised): from 10 min to 20 min (both of those: 192 k-points) on 16 vCPUs (Intel Xeon), summing to 45 min.", "Together these used 21 vCPU-hours."]}}